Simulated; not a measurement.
{"formula": "MgI2", "space_group": "P-3m1", "property": "relaxed structure and ground state", "method": {"name": "LAK", "program": "VASP 6.6.1", "in_general": "The crystal is relaxed with density functional theory in VASP, a plane-wave PAW code, using LAK, a meta-GGA functional, with spin. DFT starts from a learned potential's guess (PET-MAD or PET-OMat) where that lies near the starting structure, and from the starting structure too where the guess goes far. A few collinear magnetic orders are tried wherever a moment survives, and the relaxation keeps the starting symmetry unless such an order lowers it. All this is at 0 K, for perfectly ordered crystals, without zero-point energy, spin–orbit coupling, a Hubbard U or long-range dispersion forces. VASP gives the energies, forces and stresses, and our own optimiser moves the atoms and the cell, with the stress corrected for the finite cutoff.", "caveats": ["Spin–orbit coupling, which is left out, may narrow this gap. In our tests on 207 iodides, pooled over methods from PBE and r²SCAN to hybrids and G₀W₀, it took 0.2 eV off the gap in the median, and up to 0.5."]}, "values": {"volume_Å3_per_atom": 36.1, "density_g_per_cm3": 4.26, "formation_energy_eV_per_atom": -1.108, "band_gap_eV": 4.14, "least_direct_gap_eV": 4.49, "magnetic_order": "none"}, "structure": {"cell": {"a": 4.223, "c": 7.014}, "sites": [["Mg", "1a", 0, 0, 0], ["I", "2d", "1/3", "2/3", 0.2379]], "relaxed_in": "LAK", "starting_structure": "a measured one from the Crystallography Open Database", "before_relaxation": {"space_group": "P-3m1", "cell": {"a": 4.154, "c": 6.862}, "sites": [["Mg", "1a", 0, 0, 0], ["I", "2d", "1/3", "2/3", 0.2424]]}}, "measured": ["Measured at 150 K: a = 4.154 Å and c = 6.862 Å (Brogan et al., Acta Crystallographica C, 2003; COD 2013551). The relaxed volume is 5.6% larger. In the measured cell, the relaxed fractional coordinates put every atom within 0.04 Å of its measured place."], "notes_on_the_results": {"notes": ["Relaxed MgI₂: space group P-3m1, 3 atoms in the primitive cell, 36.10 Å³ per atom, 4.26 g/cm³", "Neighbours: Mg has 6 I at 2.95 Å [MgI₆ octahedron]. I has 3 Mg at 2.95 Å.", "The strongest bonds, judged by their lengths, form layers, and the shortest contact between those is I–I at 4.41 Å.", "Formation energy: −1.108 eV per atom, from hcp Mg (space group P6_3/mmc) and solid I₂ (space group Cmce).", "Magnetism: no moments survive from a start with parallel spins.", "Band gap (LAK): 4.14 eV, indirect, from Γ to a point near k = (0, 0.47, 0.32). The least direct gap is 4.49 eV, at Γ. Spin–orbit coupling, which is left out, may narrow this gap. In our tests on 207 iodides, pooled over methods from PBE and r²SCAN to hybrids and G₀W₀, it took 0.2 eV off the gap in the median, and up to 0.5. Here k is in the reciprocal axes of the conventional cell."]}, "run_times": {"this_calculation": ["VASP, LAK single point (3 atoms, 75 k-points, spin-polarised, light settings): 28 s on 4 vCPUs (Intel Xeon).", "The learned potential PET-OMat, finite-difference Hessian to precondition DFT's relaxation, 2 runs (3 atoms): 8 to 9 s each on 4 vCPUs (AMD EPYC).", "VASP, LAK relaxation, 2 runs (3 atoms): 97 s (75 k-points, 4 steps) and 2.6 min (240 k-points, 3 steps) on 4 vCPUs.", "VASP, LAK single point with band energies (3 atoms, 144 k-points, bands at 101 k-points): 2.3 min on 4 vCPUs (Intel Xeon).", "Together these used 29 vCPU-minutes."]}}